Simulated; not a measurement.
{"formula": "Ba2ZnUO6", "space_group": "Fm-3m", "property": "Bader charges", "method": {"name": "r²SCAN, with Bader's analysis of the density", "program": "our DFT code", "known_error": "In our tests on over 100 crystals, our DFT code's and VASP's mean charges of an element differed by 0.01 e in the median, and by about 0.3 e at most, in perchlorates, where our DFT code's match a calculation with all the electrons."}, "notes": ["A Bader charge is not an oxidation state: in a salt it's usually smaller, and in an alloy it also counts how the atoms share the space.", "Our own script averages the atoms' charges, and gives any maximum of the density on a bond between two like atoms of a non-metal or metalloid to those atoms.", "The values leave out spin–orbit coupling.", "The remaining notes are on the crystal's structure and ground state.", "Where empty 5f levels set the gap, that in r²SCAN can be far narrower than a hybrid functional's, and we haven't tested it against measurement.", "With spin–orbit coupling a gap in r²SCAN is usually too narrow, so it needn't be nearer the real one than the gap without."], "structure": {"cell": {"a": 8.398}, "sites": [["Ba", "8c", 0.25, 0.25, 0.25], ["Zn", "4a", 0, 0, 0], ["U", "4b", 0.5, 0.5, 0.5], ["O", "24e", 0.2523, 0, 0]], "relaxed_in": "r²SCAN", "starting_structure": "a calculated one from the Materials Project"}, "values": {"mean_charges_e": {"Ba": 1.6, "Zn": 1.39, "U": 2.87, "O": -1.24}, "mean_basin_volumes_Å3": {"Ba": 22.6, "Zn": 8.8, "U": 13.5, "O": 13.4}}, "ground_state": {"method": "r²SCAN", "program": "our DFT code", "energy_above_hull_meV_per_atom": 5, "magnetic_order": "none"}, "run_times": {"this_property": ["Our DFT code, r²SCAN single point with Bader charges (10 atoms, 7×7×7 k-mesh): 9 s on 4 vCPUs (AMD EPYC)."]}}